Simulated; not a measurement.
{"formula": "Rb5V2S6", "space_group": "C2/c", "property": "relaxed structure and formation energy", "method": {"name": "r²SCAN+rVV10", "program": "dft", "known_error": "On compounds with a large volume per atom in our tests, it missed measured formation enthalpies by 0.06 eV per atom and volumes by 1.7% on average. Its competing phases and elements may have used any of our builds. Put on one zero, their energies agreed within 0.13 meV per atom in nine of ten, but about one magnetic run in fifty ended in another state."}, "notes": ["A learned potential took the relaxation's first steps, and DFT finished it. No distortion of lower symmetry was looked for, except any that an order of spins or orbitals brings, so the crystal may be unstable against one.", "The hull is built from a list of measured and predicted phases of these elements, in the same method. Most of those were relaxed by a learned potential and then loosely by DFT, which in a few left the potential's cell as it was.", "In our tests the cohesive energies of 22 transition metals missed by 0.4 eV per atom on average, and a compound carries its elements' errors in proportion.", "A label such as Rb1 counts that element's sites, in the structure's order.", "The formation energy is relative to bcc Rb, bcc V and orthorhombic S₈.", "Our list of phases has no other structure of this formula, so none was compared.", "Without a U, the gap in r²SCAN+rVV10 of a compound with moments on an open d shell can be several times too narrow.", "r²SCAN+rVV10 can choose the wrong magnetic order, or give one to a crystal that really has none."], "caution": "Some of these results are doubtful; see the notes after them.", "values": {"formation_energy_eV_per_atom": -1.365, "energy_above_hull_meV_per_atom": 0, "cohesive_energy_eV_per_atom": 3.86, "band_gap_eV": 0.53, "gap_is_direct": false, "least_direct_gap_eV": 0.56, "density_g_per_cm3": 2.86, "volume_Å3_per_atom": 32.2, "magnetic_order": "antiferromagnetic", "kind_of_order_is_decided_in_this_method": false, "net_moment_μB_per_formula_unit": 0.0, "dimensions_of_bonding": 3, "is_polar": false, "nearest_neighbours_Å": {"V–S": 2.19, "Rb–S": 3.2}, "neighbours": {"Rb1": "6 S (2 at 3.28, 2 at 3.34 and 2 at 3.81 Å)", "Rb2": "6 S at 3.32 to 3.70 Å [1 more S at 4.29 Å]", "Rb3": "5 S at 3.20 to 3.31 Å", "V": "4 S at 2.19 to 2.28 Å and 1 V at 2.78 Å [VS₄ tetrahedron, angles 105 to 111°]", "S1 and S2": "1 V at 2.19 to 2.22 Å and 5 Rb at 3.20 to 3.43 Å", "S3": "2 V at 2.27 and 2.28 Å (75° apart) and 4 Rb at 3.31 to 3.81 Å"}, "shortest_distances_of_other_pairs_Å": {"Rb–V": 3.87}, "lowest_mixture_of_other_formulas": [{"formula": "Rb4VS4", "space_group": "P4_2/nmc", "share_of_atoms": 0.692, "formation_energy_eV_per_atom": -1.354, "structure_is_from": "Alexandria"}, {"formula": "Rb3VS4", "space_group": "Pnma", "share_of_atoms": 0.205, "formation_energy_eV_per_atom": -1.405, "structure_is_from": "the Materials Project"}, {"formula": "VS", "space_group": "P6_3/mmc", "share_of_atoms": 0.103, "formation_energy_eV_per_atom": -1.338, "structure_is_from": "the Materials Project"}], "energy_above_that_mixture_meV_per_atom": -2}, "structure": {"cell": {"a": 12.637, "b": 8.004, "c": 16.944, "beta": 102.31}, "sites": [["Rb", "4e", 0, 0.1122, 0.25], ["Rb", "8f", 0.0639, 0.2424, 0.9982], ["Rb", "8f", 0.1604, 0.4169, 0.7225], ["V", "8f", 0.2292, 0.3518, 0.432], ["S", "8f", 0.0665, 0.4384, 0.3739], ["S", "8f", 0.1472, 0.0576, 0.6333], ["S", "8f", 0.2267, 0.0671, 0.4367]], "relaxed_in": "r²SCAN+rVV10", "before_relaxation": {"source": "a guess, made by putting other elements into another crystal's structure, and relaxing or resizing it with learned potentials", "space_group": "C2/c", "cell": {"a": 12.879, "b": 8.157, "c": 16.832, "beta": 102.61}, "sites": [["Rb", "4e", 0, 0.1151, 0.25], ["Rb", "8f", 0.0636, 0.2397, 0.9985], ["Rb", "8f", 0.1587, 0.4231, 0.724], ["V", "8f", 0.2299, 0.3465, 0.434], ["S", "8f", 0.0696, 0.4348, 0.378], ["S", "8f", 0.1493, 0.0686, 0.6327], ["S", "8f", 0.2233, 0.0664, 0.4346]]}}, "notes_on_the_results": {"notes": ["Through its 4 S, V shares an edge with 1 V. That count leaves out Rb.", "The relaxed crystal is itself among the listed phases, one built by analogy with a form of Rb₅V₂Se₆.", "The magnetic order is undecided, since the lowest states are too close to rank with confidence.", "In its magnetic order, a distortion shifts atoms by up to 0.06 Å, which is averaged out in the structure that is given. Before that averaging, half of V has 4 S at 2.22 to 2.30 Å and half has 4 S at 2.17 to 2.26 Å.", "The band gap is indirect, from the zone-boundary point k = (1, 0, −0.5) to the zone-boundary point k = (0, 0, 0.5). The least direct gap lies at the zone-boundary point k = (0.5, 0.5, 0). Here k is in the reciprocal axes of the conventional cell."]}, "run_times": {"relaxation_and_ground_state": ["The learned potential PET-OMat, first guess at the structure, which DFT may not use (26 atoms): 12 s on 4 vCPUs (AMD EPYC).", "r²SCAN+rVV10 single point, 21 runs: from 8 s (26 atoms, 24 k-points, light settings) to 6.0 min (52 atoms, 18 k-points, spin-polarised, light settings) on 16 vCPUs (Intel Xeon), summing to 22 min.", "r²SCAN+rVV10 relaxation, 8 runs (26 atoms, spin-polarised): from 29 s (24 k-points, 2 steps) to 2.6 min (24 k-points, 6 steps) on 16 vCPUs (Intel Xeon), summing to 12 min.", "r²SCAN+rVV10 single point, 2 runs (26 atoms, spin-polarised): 68 s (15 k-points) and 1.8 min (24 k-points, light settings) on 16 vCPUs (Intel Xeon).", "r²SCAN+rVV10 relaxation (26 atoms, 50 k-points, spin-polarised, 4 steps): 5.9 min on 16 vCPUs (Intel Xeon).", "r²SCAN+rVV10 single point with band energies, 2 runs (26 atoms, 50 k-points, spin-polarised): 2.5 min (bands at 131 k-points) and 3.4 min (bands at 88 k-points) on 16 vCPUs (Intel Xeon).", "Together these used 13 vCPU-hours."]}}